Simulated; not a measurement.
{"material": "amorphous Ta₀.₉Sr₀.₁O₂.₃₅ on GaN", "family": "amorphous insulators on GaN and silicon carbide", "design": {"channel": "GaN", "host": "Ta", "guest": "Sr", "share": 0.1, "nitrogen": 0}, "what": "one periodic stack of amorphous Ta₀.₉Sr₀.₁O₂.₃₅ and GaN(0001), with two interfaces", "formula": "Ga120Sr3Ta28H18N120O82", "method": "Quenched from the melt with the learned potential PET-MAD, and partly relaxed in r²SCAN with the channel's inner planes held. The barriers use this stack's line-up, HSE06 edges for the channel, and dielectric-dependent PBE0 edges for the vibrating glass. The channel is two mirrored halves, whose backs are capped with hydrogen and face each other across a gap.", "check_against_measurements": {"summary": "Barriers for holes were compared with 18 photoemission values from three groups, mostly of simple oxides on GaN. A change of insulator within one group's values was 0.63 eV off, against 1.03 eV for predicting no change, but among the metal oxides alone it was hardly better than predicting no change. Barriers for electrons failed the same check (1.6 eV off, no better than no change), and oxynitrides, the interface's own dipole and the other properties are unchecked.", "properties": {"barrier for holes": {"bar": "missed, with an error in a change of 0.63 eV, where 0.5 was allowed and predicting no change gives 1.03", "least_change_taken_as_resolved": "0.65 eV"}}, "failed": {"barrier for electrons": "an error in a change of 1.63 eV, against a bar of 0.50 and 1.60 for predicting no change"}}, "known_limit": "Against 12 measured cases on GaN and SiC, ten of this method's conduction edges were within about 0.8 eV, as often high as low. MgO's was about 3 eV too low, and that of an oxide of Al and Ti 1.5 eV too high. So a change in the barrier for electrons between insulators was no better than predicting none.", "caveats": ["By our own rule, a cell is partly crystallised if its cations' strongest Bragg peak is over half a perfect crystal's. Glassy ones have 0.15 to 0.4 of it, and some lie between.", "The hybrid's gaps of these glasses can miss those of real films by about 2 eV either way. Silica's is 9.9 eV against a measured 8.9 (Afanas'ev and Stesmans, 2000), and MgO's barriers on GaN are 2.3 eV for holes and 0.1 for electrons, against a measured 1.2 and 2.8 (Supardan and colleagues, 2019)."], "against_photoemission": "This very pair wasn't compared. In the check's Ta₂O₅ on GaN, the insulator's conduction edge over the channel's valence edge is 0.78 eV above one group's measured value, and the barrier for holes is 0.44 eV above one group's measured value. This design may miss by another amount.", "quench_ps": 13.8, "partly_crystallised": false, "strongest_bragg_peak_of_the_cations": 0.323, "barriers_ev": {"electrons": 1.69, "holes": 0.889}, "r2scan_gap_at_one_k_point_ev": 2.381, "largest_force_left_ev_angstrom": 0.278, "structure_from_learned_potential": {"lattice_angstrom": [[9.567, 5.524, 0.0], [-9.567, 5.524, 0.0], [0.0, 0.0, 45.605]], "sites_fractional": [["Ga", 0.9956, 0.4945, 0.6162], ["Ga", 0.1682, 0.8356, 0.6128], ["Ga", 0.9987, 0.9985, 0.6136], ["Ga", 0.1639, 0.3324, 0.6101], ["Ga", 0.328, 0.6648, 0.6159], ["Ga", 0.3325, 0.1702, 0.6147], ["Ga", 0.4973, 0.5008, 0.6145], ["Ga", 0.6628, 0.8308, 0.6157], ["Ga", 0.4962, 0.9984, 0.6153], ["Ga", 0.6693, 0.3343, 0.6159], ["Ga", 0.8383, 0.6678, 0.6144], ["Ga", 0.8274, 0.1585, 0.6152], ["N", 0.1618, 0.6633, 0.6016], ["N", 0.3341, 0.0043, 0.6007], ["N", 0.1649, 0.1648, 0.5999], ["N", 0.3327, 0.503, 0.5997], ["N", 0.4951, 0.8306, 0.6013], ["N", 0.5027, 0.336, 0.6019], ["N", 0.6687, 0.6666, 0.6019], ["N", 0.83, 0.9943, 0.6008], ["N", 0.6628, 0.1641, 0.6016], ["N", 0.8341, 0.4997, 0.6009], ["N", 0.0023, 0.8347, 0.5994], ["N", 0.9913, 0.3273, 0.6004], ["Ga", 0.1659, 0.6655, 0.5585], ["Ga", 0.334, 0.001, 0.5581], ["Ga", 0.1665, 0.1656, 0.5575], ["Ga", 0.3342, 0.5016, 0.5575], ["Ga", 0.4993, 0.8328, 0.5586], ["Ga", 0.501, 0.3339, 0.5587], ["Ga", 0.6674, 0.6672, 0.5587], ["Ga", 0.8327, 0.9992, 0.5582], ["Ga", 0.6661, 0.1664, 0.5587], ["Ga", 0.8337, 0.4999, 0.5584], ["Ga", 0.0002, 0.8334, 0.5575], ["Ga", 0.9976, 0.3325, 0.5579], ["N", 0.0, 0.5, 0.5443], ["N", 0.1667, 0.8333, 0.5443], ["N", 0.0, 0.0, 0.5443], ["N", 0.1667, 0.3333, 0.5443], ["N", 0.3333, 0.6667, 0.5443], ["N", 0.3333, 0.1667, 0.5443], ["N", 0.5, 0.5, 0.5443], ["N", 0.6667, 0.8333, 0.5443], ["N", 0.5, 0.0, 0.5443], ["N", 0.6667, 0.3333, 0.5443], ["N", 0.8333, 0.6667, 0.5443], ["N", 0.8333, 0.1667, 0.5443], ["Ga", 0.0, 0.5, 0.5013], ["Ga", 0.1667, 0.8333, 0.5013], ["Ga", 0.0, 0.0, 0.5013], ["Ga", 0.1667, 0.3333, 0.5013], ["Ga", 0.3333, 0.6667, 0.5013], ["Ga", 0.3333, 0.1667, 0.5013], ["Ga", 0.5, 0.5, 0.5013], ["Ga", 0.6667, 0.8333, 0.5013], ["Ga", 0.5, 0.0, 0.5013], ["Ga", 0.6667, 0.3333, 0.5013], ["Ga", 0.8333, 0.6667, 0.5013], ["Ga", 0.8333, 0.1667, 0.5013], ["N", 0.1667, 0.6667, 0.4873], ["N", 0.3333, 1.0, 0.4873], ["N", 0.1667, 0.1667, 0.4873], ["N", 0.3333, 0.5, 0.4873], ["N", 0.5, 0.8333, 0.4873], ["N", 0.5, 0.3333, 0.4873], ["N", 0.6667, 0.6667, 0.4873], ["N", 0.8333, 1.0, 0.4873], ["N", 0.6667, 0.1667, 0.4873], ["N", 0.8333, 0.5, 0.4873], ["N", 0.0, 0.8333, 0.4873], ["N", 1.0, 0.3333, 0.4873], ["Ga", 0.1667, 0.6667, 0.4444], ["Ga", 0.3333, 1.0, 0.4444], ["Ga", 0.1667, 0.1667, 0.4444], ["Ga", 0.3333, 0.5, 0.4444], ["Ga", 0.5, 0.8333, 0.4444], ["Ga", 0.5, 0.3333, 0.4444], ["Ga", 0.6667, 0.6667, 0.4444], ["Ga", 0.8333, 1.0, 0.4444], ["Ga", 0.6667, 0.1667, 0.4444], ["Ga", 0.8333, 0.5, 0.4444], ["Ga", 0.0, 0.8333, 0.4444], ["Ga", 1.0, 0.3333, 0.4444], ["N", 0.0, 0.5, 0.4304], ["N", 0.1667, 0.8333, 0.4304], ["N", 0.0, 0.0, 0.4304], ["N", 0.1667, 0.3333, 0.4304], ["N", 0.3333, 0.6667, 0.4304], ["N", 0.3333, 0.1667, 0.4304], ["N", 0.5, 0.5, 0.4304], ["N", 0.6667, 0.8333, 0.4304], ["N", 0.5, 0.0, 0.4304], ["N", 0.6667, 0.3333, 0.4304], ["N", 0.8333, 0.6667, 0.4304], ["N", 0.8333, 0.1667, 0.4304], ["Ga", 0.0, 0.5, 0.3874], ["Ga", 0.1667, 0.8333, 0.3874], ["Ga", 0.0, 0.0, 0.3874], ["Ga", 0.1667, 0.3333, 0.3874], ["Ga", 0.3333, 0.6667, 0.3874], ["Ga", 0.3333, 0.1667, 0.3874], ["Ga", 0.5, 0.5, 0.3874], ["Ga", 0.6667, 0.8333, 0.3874], ["Ga", 0.5, 0.0, 0.3874], ["Ga", 0.6667, 0.3333, 0.3874], ["Ga", 0.8333, 0.6667, 0.3874], ["Ga", 0.8333, 0.1667, 0.3874], ["N", 0.1667, 0.6667, 0.3734], ["N", 0.3333, 1.0, 0.3734], ["N", 0.1667, 0.1667, 0.3734], ["N", 0.3333, 0.5, 0.3734], ["N", 0.5, 0.8333, 0.3734], ["N", 0.5, 0.3333, 0.3734], ["N", 0.6667, 0.6667, 0.3734], ["N", 0.8333, 1.0, 0.3734], ["N", 0.6667, 0.1667, 0.3734], ["N", 0.8333, 0.5, 0.3734], ["N", 0.0, 0.8333, 0.3734], ["N", 1.0, 0.3333, 0.3734], ["H", 0.3333, 1.0, 0.351], ["H", 0.1667, 0.1667, 0.351], ["H", 0.3333, 0.5, 0.351], ["H", 0.5, 0.8333, 0.351], ["H", 0.6667, 0.6667, 0.351], ["H", 0.6667, 0.1667, 0.351], ["H", 0.8333, 0.5, 0.351], ["H", 0.0, 0.8333, 0.351], ["H", 1.0, 0.3333, 0.351], ["Ga", 0.9907, 0.4913, 0.9978], ["Ga", 0.1645, 0.8378, 0.9968], ["Ga", 1.0, 0.002, 0.0024], ["Ga", 0.1654, 0.3379, 0.0014], ["Ga", 0.3372, 0.6653, 0.9993], ["Ga", 0.329, 0.1693, 0.9998], ["Ga", 0.4986, 0.4983, 0.9983], ["Ga", 0.6632, 0.8322, 0.0067], ["Ga", 0.4938, 0.9983, 0.9994], ["Ga", 0.6638, 0.3259, 0.9996], ["Ga", 0.8399, 0.6663, 0.9983], ["Ga", 0.8298, 0.162, 0.0042], ["N", 0.1643, 0.6651, 0.0101], ["N", 0.3287, 0.0012, 0.0137], ["N", 0.1654, 0.172, 0.0152], ["N", 0.3372, 0.5009, 0.0148], ["N", 0.4984, 0.8353, 0.0152], ["N", 0.5005, 0.3338, 0.013], ["N", 0.6693, 0.6657, 0.012], ["N", 0.8311, 0.9952, 0.0161], ["N", 0.6595, 0.1601, 0.0153], ["N", 0.8289, 0.4959, 0.0135], ["N", 0.9999, 0.8332, 0.0141], ["N", 0.9963, 0.3321, 0.0153], ["Ga", 0.166, 0.6667, 0.0552], ["Ga", 0.3322, 0.0, 0.0564], ["Ga", 0.1675, 0.1682, 0.0574], ["Ga", 0.3344, 0.5002, 0.057], ["Ga", 0.4984, 0.834, 0.0578], ["Ga", 0.5001, 0.3332, 0.0562], ["Ga", 0.6673, 0.6646, 0.0568], ["Ga", 0.8343, 0.0002, 0.0587], ["Ga", 0.6646, 0.1657, 0.0574], ["Ga", 0.833, 0.499, 0.0564], ["Ga", 0.0006, 0.8329, 0.0567], ["Ga", 0.0004, 0.3343, 0.0575], ["N", 0.0, 0.5, 0.071], ["N", 0.1667, 0.8333, 0.071], ["N", 0.0, 0.0, 0.071], ["N", 0.1667, 0.3333, 0.071], ["N", 0.3333, 0.6667, 0.071], ["N", 0.3333, 0.1667, 0.071], ["N", 0.5, 0.5, 0.071], ["N", 0.6667, 0.8333, 0.071], ["N", 0.5, 0.0, 0.071], ["N", 0.6667, 0.3333, 0.071], ["N", 0.8333, 0.6667, 0.071], ["N", 0.8333, 0.1667, 0.071], ["Ga", 0.0, 0.5, 0.1139], ["Ga", 0.1667, 0.8333, 0.1139], ["Ga", 0.0, 0.0, 0.1139], ["Ga", 0.1667, 0.3333, 0.1139], ["Ga", 0.3333, 0.6667, 0.1139], ["Ga", 0.3333, 0.1667, 0.1139], ["Ga", 0.5, 0.5, 0.1139], ["Ga", 0.6667, 0.8333, 0.1139], ["Ga", 0.5, 0.0, 0.1139], ["Ga", 0.6667, 0.3333, 0.1139], ["Ga", 0.8333, 0.6667, 0.1139], ["Ga", 0.8333, 0.1667, 0.1139], ["N", 0.1667, 0.6667, 0.1279], ["N", 0.3333, 1.0, 0.1279], ["N", 0.1667, 0.1667, 0.1279], ["N", 0.3333, 0.5, 0.1279], ["N", 0.5, 0.8333, 0.1279], ["N", 0.5, 0.3333, 0.1279], ["N", 0.6667, 0.6667, 0.1279], ["N", 0.8333, 1.0, 0.1279], ["N", 0.6667, 0.1667, 0.1279], ["N", 0.8333, 0.5, 0.1279], ["N", 0.0, 0.8333, 0.1279], ["N", 1.0, 0.3333, 0.1279], ["Ga", 0.1667, 0.6667, 0.1708], ["Ga", 0.3333, 1.0, 0.1708], ["Ga", 0.1667, 0.1667, 0.1708], ["Ga", 0.3333, 0.5, 0.1708], ["Ga", 0.5, 0.8333, 0.1708], ["Ga", 0.5, 0.3333, 0.1708], ["Ga", 0.6667, 0.6667, 0.1708], ["Ga", 0.8333, 1.0, 0.1708], ["Ga", 0.6667, 0.1667, 0.1708], ["Ga", 0.8333, 0.5, 0.1708], ["Ga", 0.0, 0.8333, 0.1708], ["Ga", 1.0, 0.3333, 0.1708], ["N", 0.0, 0.5, 0.1849], ["N", 0.1667, 0.8333, 0.1849], ["N", 0.0, 0.0, 0.1849], ["N", 0.1667, 0.3333, 0.1849], ["N", 0.3333, 0.6667, 0.1849], ["N", 0.3333, 0.1667, 0.1849], ["N", 0.5, 0.5, 0.1849], ["N", 0.6667, 0.8333, 0.1849], ["N", 0.5, 0.0, 0.1849], ["N", 0.6667, 0.3333, 0.1849], ["N", 0.8333, 0.6667, 0.1849], ["N", 0.8333, 0.1667, 0.1849], ["Ga", 0.0, 0.5, 0.2278], ["Ga", 0.1667, 0.8333, 0.2278], ["Ga", 0.0, 0.0, 0.2278], ["Ga", 0.1667, 0.3333, 0.2278], ["Ga", 0.3333, 0.6667, 0.2278], ["Ga", 0.3333, 0.1667, 0.2278], ["Ga", 0.5, 0.5, 0.2278], ["Ga", 0.6667, 0.8333, 0.2278], ["Ga", 0.5, 0.0, 0.2278], ["Ga", 0.6667, 0.3333, 0.2278], ["Ga", 0.8333, 0.6667, 0.2278], ["Ga", 0.8333, 0.1667, 0.2278], ["N", 0.1667, 0.6667, 0.2418], ["N", 0.3333, 1.0, 0.2418], ["N", 0.1667, 0.1667, 0.2418], ["N", 0.3333, 0.5, 0.2418], ["N", 0.5, 0.8333, 0.2418], ["N", 0.5, 0.3333, 0.2418], ["N", 0.6667, 0.6667, 0.2418], ["N", 0.8333, 1.0, 0.2418], ["N", 0.6667, 0.1667, 0.2418], ["N", 0.8333, 0.5, 0.2418], ["N", 0.0, 0.8333, 0.2418], ["N", 1.0, 0.3333, 0.2418], ["H", 0.3333, 1.0, 0.2642], ["H", 0.1667, 0.1667, 0.2642], ["H", 0.3333, 0.5, 0.2642], ["H", 0.5, 0.8333, 0.2642], ["H", 0.6667, 0.6667, 0.2642], ["H", 0.6667, 0.1667, 0.2642], ["H", 0.8333, 0.5, 0.2642], ["H", 0.0, 0.8333, 0.2642], ["H", 1.0, 0.3333, 0.2642], ["Ta", 0.9195, 0.9543, 0.8392], ["O", 0.0074, 0.9807, 0.6537], ["O", 0.3458, 0.9106, 0.7733], ["O", 0.8241, 0.6494, 0.7554], ["O", 0.6083, 0.0413, 0.7915], ["Ta", 0.5157, 0.5643, 0.7979], ["Ta", 0.3238, 0.8873, 0.9284], ["O", 0.1632, 0.8811, 0.9567], ["O", 0.7087, 0.0888, 0.9131], ["O", 0.2536, 0.6425, 0.8553], ["O", 0.3266, 0.0505, 0.9158], ["O", 0.3839, 0.0681, 0.8202], ["Ta", 0.7916, 0.2497, 0.9381], ["O", 0.1264, 0.1742, 0.9099], ["O", 0.0033, 0.379, 0.7058], ["O", 0.1673, 0.3475, 0.6494], ["Ta", 0.6868, 0.9969, 0.6859], ["O", 0.405, 0.6444, 0.8078], ["O", 0.4425, 0.8548, 0.904], ["O", 0.0961, 0.8271, 0.7626], ["O", 0.6376, 0.9765, 0.7418], ["O", 0.395, 0.9811, 0.7128], ["O", 0.4171, 0.2851, 0.7181], ["O", 0.4434, 0.9561, 0.9606], ["O", 0.57, 0.4175, 0.7843], ["Ta", 0.0245, 0.8478, 0.6753], ["O", 0.1666, 0.8123, 0.8265], ["O", 0.8839, 0.788, 0.857], ["O", 0.9478, 0.4368, 0.9578], ["O", 0.4805, 0.5282, 0.6538], ["O", 0.3602, 0.4231, 0.7641], ["Ta", 0.1486, 0.0551, 0.9361], ["Ta", 0.4191, 0.2925, 0.7606], ["Ta", 0.832, 0.3641, 0.6862], ["O", 0.4885, 0.8254, 0.6973], ["Ta", 0.8276, 0.4006, 0.8689], ["O", 0.7005, 0.2759, 0.8321], ["Ta", 0.1213, 0.6916, 0.8592], ["O", 0.2985, 0.5407, 0.9137], ["O", 0.9557, 0.5479, 0.8402], ["Sr", 0.8058, 0.4933, 0.7978], ["O", 0.4682, 0.9713, 0.6555], ["Sr", 0.124, 0.3981, 0.7558], ["O", 0.8957, 0.2764, 0.8636], ["O", 0.896, 0.6952, 0.6529], ["Sr", 0.5097, 0.3164, 0.9238], ["O", 0.8903, 0.6647, 0.9599], ["O", 0.4153, 0.6841, 0.963], ["Ta", 0.4932, 0.0207, 0.7498], ["Ta", 0.7615, 0.7644, 0.7374], ["Ta", 0.7761, 0.0312, 0.7747], ["O", 0.8628, 0.9381, 0.7572], ["Ta", 0.0195, 0.2124, 0.8804], ["O", 0.0084, 0.5434, 0.7593], ["Ta", 0.2616, 0.4899, 0.8329], ["O", 0.5731, 0.99, 0.8568], ["O", 0.5448, 0.2033, 0.7559], ["O", 0.9206, 0.7837, 0.7104], ["O", 0.1902, 0.8558, 0.6541], ["O", 0.1746, 0.4119, 0.9643], ["Ta", 0.2, 0.9436, 0.7952], ["O", 0.6353, 0.801, 0.9238], ["Ta", 0.2682, 0.1982, 0.6916], ["O", 0.8956, 0.2086, 0.7685], ["Ta", 0.6958, 0.632, 0.8702], ["O", 0.2697, 0.1265, 0.7745], ["Ta", 0.1255, 0.4836, 0.9331], ["O", 0.7295, 0.3308, 0.9044], ["O", 0.8454, 0.0161, 0.8756], ["O", 0.6297, 0.7708, 0.8671], ["O", 0.714, 0.3494, 0.6549], ["O", 0.9925, 0.5461, 0.8941], ["O", 0.164, 0.6745, 0.9383], ["O", 0.7164, 0.1773, 0.7014], ["O", 0.7976, 0.9771, 0.8137], ["O", 0.1666, 0.0128, 0.7005], ["O", 0.9819, 0.3078, 0.9166], ["O", 0.7969, 0.1068, 0.6542], ["O", 0.3215, 0.5501, 0.7039], ["O", 0.1671, 0.285, 0.7012], ["O", 0.0128, 0.8869, 0.9153], ["O", 0.0744, 0.1245, 0.8503], ["O", 0.9999, 0.4641, 0.6568], ["Ta", 0.984, 0.7094, 0.9239], ["O", 0.2997, 0.6589, 0.6579], ["Ta", 0.1564, 0.4467, 0.6801], ["O", 0.0144, 0.0304, 0.9633], ["O", 0.6946, 0.4659, 0.8585], ["Ta", 0.3286, 0.8453, 0.6827], ["O", 0.7885, 0.9338, 0.7037], ["O", 0.625, 0.8198, 0.6558], ["O", 0.1413, 0.7349, 0.7035], ["O", 0.0389, 0.9479, 0.809], ["O", 0.6598, 0.2834, 0.9599], ["Ta", 0.9986, 0.6712, 0.7367], ["Ta", 0.637, 0.9179, 0.8905], ["O", 0.1649, 0.8028, 0.8933], ["O", 0.6626, 0.6316, 0.8244], ["O", 0.1717, 0.3775, 0.8677], ["Ta", 0.4958, 0.6557, 0.682], ["O", 0.8091, 0.1355, 0.9652], ["O", 0.8157, 0.6375, 0.9028], ["O", 0.308, 0.1867, 0.9603], ["O", 0.3813, 0.4169, 0.8246], ["O", 0.8485, 0.5052, 0.7092], ["O", 0.1222, 0.416, 0.8075], ["Ta", 0.5601, 0.0936, 0.8269], ["O", 0.3344, 0.202, 0.6542], ["Ta", 0.4818, 0.6225, 0.9314], ["O", 0.5146, 0.505, 0.9573], ["O", 0.6141, 0.696, 0.7648], ["O", 0.5407, 0.5389, 0.8981], ["O", 0.6244, 0.6537, 0.707]]}, "structure_after_r2scan": {"lattice_angstrom": [[9.567, 5.524, 0.0], [-9.567, 5.524, 0.0], [0.0, 0.0, 45.605]], "sites_fractional": [["Ga", 0.9976, 0.495, 0.6165], ["Ga", 0.17, 0.8362, 0.6128], ["Ga", 0.0005, 0.9989, 0.614], ["Ga", 0.1657, 0.3324, 0.6105], ["Ga", 0.3298, 0.6655, 0.616], ["Ga", 0.3344, 0.1703, 0.6149], ["Ga", 0.4987, 0.5008, 0.6152], ["Ga", 0.6637, 0.8306, 0.6158], ["Ga", 0.4983, 0.9992, 0.6153], ["Ga", 0.6706, 0.3343, 0.6163], ["Ga", 0.8405, 0.6681, 0.6149], ["Ga", 0.8298, 0.1602, 0.6154], ["N", 0.1634, 0.6639, 0.6017], ["N", 0.3362, 0.0047, 0.6007], ["N", 0.1667, 0.165, 0.6], ["N", 0.3343, 0.5034, 0.6001], ["N", 0.4968, 0.8311, 0.6013], ["N", 0.5043, 0.3367, 0.602], ["N", 0.6703, 0.6667, 0.6022], ["N", 0.8314, 0.995, 0.6012], ["N", 0.6649, 0.1647, 0.6016], ["N", 0.836, 0.4999, 0.6012], ["N", 0.0039, 0.8352, 0.5996], ["N", 0.994, 0.3284, 0.6006], ["Ga", 0.166, 0.6655, 0.5586], ["Ga", 0.3343, 0.0012, 0.5581], ["Ga", 0.1667, 0.1656, 0.5577], ["Ga", 0.3345, 0.5017, 0.5578], ["Ga", 0.4994, 0.833, 0.5586], ["Ga", 0.5013, 0.3342, 0.5588], ["Ga", 0.6676, 0.667, 0.5589], ["Ga", 0.8329, 0.9992, 0.5584], ["Ga", 0.6663, 0.1665, 0.5588], ["Ga", 0.8339, 0.5, 0.5586], ["Ga", 0.0003, 0.8335, 0.5576], ["Ga", 0.998, 0.3327, 0.5581], ["N", 0.0, 0.5, 0.5443], ["N", 0.1667, 0.8333, 0.5443], ["N", 0.0, 0.0, 0.5443], ["N", 0.1667, 0.3333, 0.5443], ["N", 0.3333, 0.6667, 0.5443], ["N", 0.3333, 0.1667, 0.5443], ["N", 0.5, 0.5, 0.5443], ["N", 0.6667, 0.8333, 0.5443], ["N", 0.5, 0.0, 0.5443], ["N", 0.6667, 0.3333, 0.5443], ["N", 0.8333, 0.6667, 0.5443], ["N", 0.8333, 0.1667, 0.5443], ["Ga", 0.0, 0.5, 0.5013], ["Ga", 0.1667, 0.8333, 0.5013], ["Ga", 0.0, 0.0, 0.5013], ["Ga", 0.1667, 0.3333, 0.5013], ["Ga", 0.3333, 0.6667, 0.5013], ["Ga", 0.3333, 0.1667, 0.5013], ["Ga", 0.5, 0.5, 0.5013], ["Ga", 0.6667, 0.8333, 0.5013], ["Ga", 0.5, 0.0, 0.5013], ["Ga", 0.6667, 0.3333, 0.5013], ["Ga", 0.8333, 0.6667, 0.5013], ["Ga", 0.8333, 0.1667, 0.5013], ["N", 0.1667, 0.6667, 0.4873], ["N", 0.3333, 1.0, 0.4873], ["N", 0.1667, 0.1667, 0.4873], ["N", 0.3333, 0.5, 0.4873], ["N", 0.5, 0.8333, 0.4873], ["N", 0.5, 0.3333, 0.4873], ["N", 0.6667, 0.6667, 0.4873], ["N", 0.8333, 1.0, 0.4873], ["N", 0.6667, 0.1667, 0.4873], ["N", 0.8333, 0.5, 0.4873], ["N", 0.0, 0.8333, 0.4873], ["N", 1.0, 0.3333, 0.4873], ["Ga", 0.1667, 0.6667, 0.4444], ["Ga", 0.3333, 1.0, 0.4444], ["Ga", 0.1667, 0.1667, 0.4444], ["Ga", 0.3333, 0.5, 0.4444], ["Ga", 0.5, 0.8333, 0.4444], ["Ga", 0.5, 0.3333, 0.4444], ["Ga", 0.6667, 0.6667, 0.4444], ["Ga", 0.8333, 1.0, 0.4444], ["Ga", 0.6667, 0.1667, 0.4444], ["Ga", 0.8333, 0.5, 0.4444], ["Ga", 0.0, 0.8333, 0.4444], ["Ga", 1.0, 0.3333, 0.4444], ["N", 0.0, 0.5, 0.4304], ["N", 0.1667, 0.8333, 0.4304], ["N", 0.0, 0.0, 0.4304], ["N", 0.1667, 0.3333, 0.4304], ["N", 0.3333, 0.6667, 0.4304], ["N", 0.3333, 0.1667, 0.4304], ["N", 0.5, 0.5, 0.4304], ["N", 0.6667, 0.8333, 0.4304], ["N", 0.5, 0.0, 0.4304], ["N", 0.6667, 0.3333, 0.4304], ["N", 0.8333, 0.6667, 0.4304], ["N", 0.8333, 0.1667, 0.4304], ["Ga", 0.0, 0.5, 0.3874], ["Ga", 0.1667, 0.8333, 0.3874], ["Ga", 0.0, 0.0, 0.3874], ["Ga", 0.1667, 0.3333, 0.3874], ["Ga", 0.3333, 0.6667, 0.3874], ["Ga", 0.3333, 0.1667, 0.3874], ["Ga", 0.5, 0.5, 0.3874], ["Ga", 0.6667, 0.8333, 0.3874], ["Ga", 0.5, 0.0, 0.3874], ["Ga", 0.6667, 0.3333, 0.3874], ["Ga", 0.8333, 0.6667, 0.3874], ["Ga", 0.8333, 0.1667, 0.3874], ["N", 0.1667, 0.6667, 0.3734], ["N", 0.3333, 1.0, 0.3734], ["N", 0.1667, 0.1667, 0.3734], ["N", 0.3333, 0.5, 0.3734], ["N", 0.5, 0.8333, 0.3734], ["N", 0.5, 0.3333, 0.3734], ["N", 0.6667, 0.6667, 0.3734], ["N", 0.8333, 1.0, 0.3734], ["N", 0.6667, 0.1667, 0.3734], ["N", 0.8333, 0.5, 0.3734], ["N", 0.0, 0.8333, 0.3734], ["N", 1.0, 0.3333, 0.3734], ["H", 0.3333, 1.0, 0.351], ["H", 0.1667, 0.1667, 0.351], ["H", 0.3333, 0.5, 0.351], ["H", 0.5, 0.8333, 0.351], ["H", 0.6667, 0.6667, 0.351], ["H", 0.6667, 0.1667, 0.351], ["H", 0.8333, 0.5, 0.351], ["H", 0.0, 0.8333, 0.351], ["H", 1.0, 0.3333, 0.351], ["Ga", 0.9933, 0.4944, 0.9995], ["Ga", 0.1655, 0.8404, 0.9966], ["Ga", 0.0026, 0.0039, 0.0023], ["Ga", 0.1663, 0.3353, 0.0023], ["Ga", 0.3353, 0.6651, 0.9996], ["Ga", 0.3311, 0.1707, 0.9995], ["Ga", 0.4996, 0.4998, 0.9991], ["Ga", 0.6681, 0.8349, 0.0059], ["Ga", 0.494, 0.9984, 0.9983], ["Ga", 0.6664, 0.3283, 0.9996], ["Ga", 0.8422, 0.6676, 0.9982], ["Ga", 0.8321, 0.1656, 0.0039], ["N", 0.1653, 0.6684, 0.0109], ["N", 0.3308, 0.0026, 0.0135], ["N", 0.1681, 0.1714, 0.0158], ["N", 0.3379, 0.5022, 0.0151], ["N", 0.5001, 0.834, 0.0138], ["N", 0.5025, 0.3354, 0.0131], ["N", 0.6717, 0.6676, 0.0123], ["N", 0.8336, 0.9984, 0.0159], ["N", 0.6598, 0.1604, 0.0149], ["N", 0.8304, 0.4977, 0.014], ["N", 0.0011, 0.8349, 0.0142], ["N", 0.9988, 0.334, 0.0159], ["Ga", 0.166, 0.6674, 0.0554], ["Ga", 0.3324, 0.0002, 0.0561], ["Ga", 0.1677, 0.1679, 0.0576], ["Ga", 0.3343, 0.5004, 0.0572], ["Ga", 0.4987, 0.834, 0.0572], ["Ga", 0.5002, 0.3331, 0.0562], ["Ga", 0.6677, 0.6651, 0.0567], ["Ga", 0.8346, 0.0006, 0.0584], ["Ga", 0.6644, 0.1657, 0.057], ["Ga", 0.8328, 0.4993, 0.0565], ["Ga", 0.0007, 0.833, 0.0566], ["Ga", 0.0005, 0.3344, 0.0577], ["N", 0.0, 0.5, 0.071], ["N", 0.1667, 0.8333, 0.071], ["N", 0.0, 0.0, 0.071], ["N", 0.1667, 0.3333, 0.071], ["N", 0.3333, 0.6667, 0.071], ["N", 0.3333, 0.1667, 0.071], ["N", 0.5, 0.5, 0.071], ["N", 0.6667, 0.8333, 0.071], ["N", 0.5, 0.0, 0.071], ["N", 0.6667, 0.3333, 0.071], ["N", 0.8333, 0.6667, 0.071], ["N", 0.8333, 0.1667, 0.071], ["Ga", 0.0, 0.5, 0.1139], ["Ga", 0.1667, 0.8333, 0.1139], ["Ga", 0.0, 0.0, 0.1139], ["Ga", 0.1667, 0.3333, 0.1139], ["Ga", 0.3333, 0.6667, 0.1139], ["Ga", 0.3333, 0.1667, 0.1139], ["Ga", 0.5, 0.5, 0.1139], ["Ga", 0.6667, 0.8333, 0.1139], ["Ga", 0.5, 0.0, 0.1139], ["Ga", 0.6667, 0.3333, 0.1139], ["Ga", 0.8333, 0.6667, 0.1139], ["Ga", 0.8333, 0.1667, 0.1139], ["N", 0.1667, 0.6667, 0.1279], ["N", 0.3333, 1.0, 0.1279], ["N", 0.1667, 0.1667, 0.1279], ["N", 0.3333, 0.5, 0.1279], ["N", 0.5, 0.8333, 0.1279], ["N", 0.5, 0.3333, 0.1279], ["N", 0.6667, 0.6667, 0.1279], ["N", 0.8333, 1.0, 0.1279], ["N", 0.6667, 0.1667, 0.1279], ["N", 0.8333, 0.5, 0.1279], ["N", 0.0, 0.8333, 0.1279], ["N", 1.0, 0.3333, 0.1279], ["Ga", 0.1667, 0.6667, 0.1708], ["Ga", 0.3333, 1.0, 0.1708], ["Ga", 0.1667, 0.1667, 0.1708], ["Ga", 0.3333, 0.5, 0.1708], ["Ga", 0.5, 0.8333, 0.1708], ["Ga", 0.5, 0.3333, 0.1708], ["Ga", 0.6667, 0.6667, 0.1708], ["Ga", 0.8333, 1.0, 0.1708], ["Ga", 0.6667, 0.1667, 0.1708], ["Ga", 0.8333, 0.5, 0.1708], ["Ga", 0.0, 0.8333, 0.1708], ["Ga", 1.0, 0.3333, 0.1708], ["N", 0.0, 0.5, 0.1849], ["N", 0.1667, 0.8333, 0.1849], ["N", 0.0, 0.0, 0.1849], ["N", 0.1667, 0.3333, 0.1849], ["N", 0.3333, 0.6667, 0.1849], ["N", 0.3333, 0.1667, 0.1849], ["N", 0.5, 0.5, 0.1849], ["N", 0.6667, 0.8333, 0.1849], ["N", 0.5, 0.0, 0.1849], ["N", 0.6667, 0.3333, 0.1849], ["N", 0.8333, 0.6667, 0.1849], ["N", 0.8333, 0.1667, 0.1849], ["Ga", 0.0, 0.5, 0.2278], ["Ga", 0.1667, 0.8333, 0.2278], ["Ga", 0.0, 0.0, 0.2278], ["Ga", 0.1667, 0.3333, 0.2278], ["Ga", 0.3333, 0.6667, 0.2278], ["Ga", 0.3333, 0.1667, 0.2278], ["Ga", 0.5, 0.5, 0.2278], ["Ga", 0.6667, 0.8333, 0.2278], ["Ga", 0.5, 0.0, 0.2278], ["Ga", 0.6667, 0.3333, 0.2278], ["Ga", 0.8333, 0.6667, 0.2278], ["Ga", 0.8333, 0.1667, 0.2278], ["N", 0.1667, 0.6667, 0.2418], ["N", 0.3333, 1.0, 0.2418], ["N", 0.1667, 0.1667, 0.2418], ["N", 0.3333, 0.5, 0.2418], ["N", 0.5, 0.8333, 0.2418], ["N", 0.5, 0.3333, 0.2418], ["N", 0.6667, 0.6667, 0.2418], ["N", 0.8333, 1.0, 0.2418], ["N", 0.6667, 0.1667, 0.2418], ["N", 0.8333, 0.5, 0.2418], ["N", 0.0, 0.8333, 0.2418], ["N", 1.0, 0.3333, 0.2418], ["H", 0.3333, 1.0, 0.2642], ["H", 0.1667, 0.1667, 0.2642], ["H", 0.3333, 0.5, 0.2642], ["H", 0.5, 0.8333, 0.2642], ["H", 0.6667, 0.6667, 0.2642], ["H", 0.6667, 0.1667, 0.2642], ["H", 0.8333, 0.5, 0.2642], ["H", 0.0, 0.8333, 0.2642], ["H", 1.0, 0.3333, 0.2642], ["Ta", 0.9239, 0.9576, 0.8408], ["O", 0.0103, 0.9819, 0.6541], ["O", 0.3511, 0.9191, 0.7732], ["O", 0.8283, 0.6473, 0.755], ["O", 0.6095, 0.0409, 0.7938], ["Ta", 0.5211, 0.5664, 0.7997], ["Ta", 0.3173, 0.8876, 0.9275], ["O", 0.1647, 0.8861, 0.9569], ["O", 0.7306, 0.0993, 0.9145], ["O", 0.2336, 0.6407, 0.8541], ["O", 0.3247, 0.0546, 0.9156], ["O", 0.3742, 0.0565, 0.8227], ["Ta", 0.8123, 0.2723, 0.9383], ["O", 0.1274, 0.1857, 0.9108], ["O", 0.0008, 0.3673, 0.7055], ["O", 0.1726, 0.3436, 0.65], ["Ta", 0.6873, 0.9996, 0.6851], ["O", 0.4131, 0.6532, 0.8087], ["O", 0.4454, 0.8654, 0.9042], ["O", 0.1003, 0.8328, 0.7619], ["O", 0.6335, 0.9684, 0.7446], ["O", 0.3991, 0.9847, 0.7128], ["O", 0.4245, 0.2833, 0.7185], ["O", 0.4389, 0.9517, 0.9601], ["O", 0.5823, 0.4259, 0.7858], ["Ta", 0.0293, 0.8492, 0.6755], ["O", 0.1517, 0.8069, 0.824], ["O", 0.8911, 0.7876, 0.8574], ["O", 0.9623, 0.4458, 0.9598], ["O", 0.4841, 0.5283, 0.6546], ["O", 0.371, 0.4295, 0.7642], ["Ta", 0.1531, 0.0657, 0.9357], ["Ta", 0.433, 0.3017, 0.7611], ["Ta", 0.8321, 0.3591, 0.6862], ["O", 0.4906, 0.8273, 0.6977], ["Ta", 0.8148, 0.3999, 0.8665], ["O", 0.6847, 0.275, 0.8327], ["Ta", 0.1005, 0.6903, 0.8573], ["O", 0.2986, 0.5378, 0.9108], ["O", 0.9369, 0.5366, 0.8367], ["Sr", 0.8103, 0.4262, 0.7883], ["O", 0.478, 0.9755, 0.6558], ["Sr", 0.1275, 0.3846, 0.7546], ["O", 0.8942, 0.2809, 0.8636], ["O", 0.9015, 0.6961, 0.6531], ["Sr", 0.5187, 0.3222, 0.9219], ["O", 0.8961, 0.6677, 0.9602], ["O", 0.3548, 0.6486, 0.96], ["Ta", 0.4991, 0.026, 0.75], ["Ta", 0.7652, 0.7665, 0.7384], ["Ta", 0.7765, 0.0289, 0.7763], ["O", 0.8689, 0.944, 0.7572], ["Ta", 0.0213, 0.2231, 0.8804], ["O", 0.0246, 0.5474, 0.7563], ["Ta", 0.2589, 0.4992, 0.8313], ["O", 0.582, 0.0004, 0.8593], ["O", 0.5631, 0.2124, 0.7579], ["O", 0.9224, 0.7862, 0.7103], ["O", 0.1972, 0.8613, 0.6538], ["O", 0.1694, 0.3805, 0.964], ["Ta", 0.2001, 0.9488, 0.7952], ["O", 0.6225, 0.8072, 0.9287], ["Ta", 0.2758, 0.1995, 0.6918], ["O", 0.8868, 0.2123, 0.7716], ["Ta", 0.6962, 0.6398, 0.8716], ["O", 0.2843, 0.1383, 0.7757], ["Ta", 0.1527, 0.4967, 0.9372], ["O", 0.7337, 0.326, 0.9045], ["O", 0.8505, 0.0216, 0.876], ["O", 0.6353, 0.7786, 0.8716], ["O", 0.7138, 0.3469, 0.6552], ["O", 0.9609, 0.5657, 0.8903], ["O", 0.1559, 0.677, 0.9353], ["O", 0.711, 0.1727, 0.7029], ["O", 0.7993, 0.9753, 0.8149], ["O", 0.1705, 0.0148, 0.7009], ["O", 0.0013, 0.3404, 0.9157], ["O", 0.8045, 0.1196, 0.6549], ["O", 0.3202, 0.5513, 0.704], ["O", 0.1743, 0.2856, 0.7023], ["O", 0.0185, 0.8981, 0.9149], ["O", 0.0776, 0.1284, 0.8517], ["O", 0.0039, 0.4632, 0.6571], ["Ta", 0.981, 0.7168, 0.9228], ["O", 0.3063, 0.6626, 0.6579], ["Ta", 0.1562, 0.4415, 0.6803], ["O", 0.0191, 0.0348, 0.9636], ["O", 0.6751, 0.4598, 0.8649], ["Ta", 0.3334, 0.8498, 0.6827], ["O", 0.7859, 0.9374, 0.7043], ["O", 0.6282, 0.8209, 0.6559], ["O", 0.1431, 0.7428, 0.7025], ["O", 0.0459, 0.9623, 0.8093], ["O", 0.6738, 0.2995, 0.9598], ["Ta", 0.004, 0.6774, 0.7366], ["Ta", 0.6431, 0.931, 0.8933], ["O", 0.1628, 0.8071, 0.8913], ["O", 0.6583, 0.6369, 0.828], ["O", 0.173, 0.3813, 0.8656], ["Ta", 0.4964, 0.657, 0.6823], ["O", 0.818, 0.1488, 0.965], ["O", 0.8018, 0.6582, 0.9067], ["O", 0.3148, 0.1925, 0.9603], ["O", 0.3769, 0.4202, 0.8243], ["O", 0.8501, 0.4991, 0.7094], ["O", 0.1216, 0.4268, 0.8054], ["Ta", 0.5527, 0.0877, 0.8284], ["O", 0.3411, 0.2006, 0.6545], ["Ta", 0.4784, 0.6217, 0.9307], ["O", 0.5151, 0.5164, 0.9585], ["O", 0.626, 0.7037, 0.7671], ["O", 0.5328, 0.5419, 0.8994], ["O", 0.622, 0.6568, 0.7086]]}, "definitions": "The barrier for holes is the channel's valence edge less the insulator's, and that for electrons is the insulator's conduction edge less the channel's. By our own rule, the glass's valence edge passes over one filled level for every 20 anions, which in oxides usually puts it 0.2 to 0.7 eV under the highest, and with nitrogen can put it further. Its conduction edge passes over up to as many empty levels that are spread over fewer than ten atoms.", "run_times": ["r²SCAN and HSE06 on the channel's crystal (4 atoms): 11 s on 16 vCPUs (Intel Xeon).", "melt, quench and vibrations of the glass with PET-MAD, 6 runs (97 atoms): 2,061 to 2,220 s each on 4 vCPUs (AMD EPYC).", "r²SCAN relaxation of the glass in the DFT code, 6 runs (97 atoms): 237 to 556 s each on 16 vCPUs (AMD EPYC, Intel Xeon).", "levels of the glass in the DFT code, once with HSE06 and twice with dielectric-dependent PBE0, 6 runs (97 atoms): 220 to 418 s each on 16 vCPUs (AMD EPYC, Intel Xeon).", "melt and quench of the insulator on the channel with PET-MAD, 10 runs (281 atoms): 692 to 2,181 s each on 16 vCPUs (AMD EPYC, Intel Xeon).", "r²SCAN relaxation of the stack in the DFT code, 10 runs (371 atoms): 434 to 708 s each on 16 vCPUs (AMD EPYC, Intel Xeon)."]}